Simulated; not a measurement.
{"formula": "CaPtGa2", "space_group": "Cmcm", "property": "electric field gradients and quadrupole couplings", "method": {"name": "r²SCAN", "program": "dft", "known_error": "In our tests on 74 crystals, 83 quadrupole couplings of various elements lay typically 10% from the measured ones, and within 25% four times in five, though small ones can be far off."}, "notes": ["The gradients are for atoms at rest. Vzz is the tensor's principal value of largest size. A coupling is the size of eQVzz/h, for the isotope's tabulated quadrupole moment Q (Stone, IAEA, INDC(NDS)-0833, 2021).", "Spin–orbit coupling is left out, which can move the gradients at and beside Pt. In our tests it moved some heavy elements' by next to nothing, and Bi's in Bi₂Se₃ by over half."], "caution": "Some of these results are doubtful; see the notes after them.", "values": {"sites": {"Ca": {"Vzz_1e21_V_per_m2": 3.0, "asymmetry": 0.94, "isotope": "43Ca", "quadrupole_coupling_size_MHz": 2.96, "highest_NQR_line_MHz": 0.575}, "Pt": {"Vzz_1e21_V_per_m2": null}, "Ga": {"Vzz_1e21_V_per_m2": 5.93, "asymmetry": 0.07, "Vzz_axis": "along b", "isotope": "69Ga", "quadrupole_coupling_size_MHz": 24.5, "highest_NQR_line_MHz": 12.3}}}, "structure": {"cell": {"a": 4.269, "b": 10.27, "c": 6.948}, "sites": [["Ca", "4c", 0, 0.0722, 0.25], ["Pt", "4c", 0, 0.7897, 0.25], ["Ga", "8f", 0, 0.3558, 0.0555]], "relaxed_in": "r²SCAN", "starting_structure": "a calculated one from the Materials Cloud three-dimensional crystals database, as copied in the data set Massive Atomic Diversity"}, "ground_state": {"method": "r²SCAN", "program": "dft", "energy_above_hull_meV_per_atom": 0, "magnetic_order": "none"}, "notes_on_the_results": {"notes": ["In 10²¹ V/m², Vzz comes out as −11.1 (asymmetry 0.70) at Pt. That isn't given as a value, since it's what is left of large parts that cancel, on which our codes have disagreed.", "By Löwdin's projections, Ga's p orbital along the axis of Vzz holds 0.70 electrons, and the two across it 0.80 each on average. These counts move charge from anions to cations, so they compare only between sites with like neighbours, and to about 0.03 electron. So small an imbalance says little about the gradient.", "At Ca, a coarser mesh of k-points may change the gradient by up to a quarter, or by 0.04 × 10²¹ V/m² where it is small.", "Where the asymmetry is near 1, Vzz's sign and axis say little."]}, "run_times": {"this_property": ["r²SCAN single point with electric field gradients, 2 runs (8 atoms): 11 s (1,344 k-points) and 27 s (2,700 k-points) on 16 vCPUs (Intel Xeon).", "r²SCAN single point (8 atoms, 576 k-points): 12 s on 4 vCPUs (AMD EPYC).", "Together these used 11 vCPU-minutes."]}}